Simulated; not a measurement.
{"property": "core-level binding energies and their shifts (XPS)", "surface": "bare Al(111)", "species": "F (fluorine atom), adsorbed whole. It is bonded to 1 Al of the surface.", "structure_from": "r²SCAN+rVV10 in our DFT code relaxed it, after a search with a learned potential. It's the lowest structure found in which the adsorbate stays whole, and its reactions, which may lead lower, weren't searched for. In that functional it lies at -5.12 eV from the clean slab and the free adsorbate.", "series": ["Core levels after adsorption of single atoms on bare Al(111), changing the element", "Core levels after adsorption of the radicals CH3, NH2, OH and F on bare Al(111), changing the element", "Core levels after adsorption of F on the close-packed faces of bare metals, changing the metal"], "slab": "The slab was cut from the bulk crystal, with 4 atomic layers. The lowest 2 are held at the bulk's places. Here its cell has 64 Al and F in all, on 1.10 nm², which makes 0.91 of the added species per nm².", "definition": "A binding energy is the energy that takes one electron out of that atom's core shell, with the other electrons relaxed and the nuclei held, as in the main line of an X-ray photoelectron spectrum (XPS). It counts from the Fermi level. For a shift from a gas, the clean face's work function is added. A shift is this line less the other, so that a positive one is a higher binding energy. Its initial-state part is the change in the depth of the shell's Kohn–Sham level without a hole, and its final-state part is the rest, which is negative where the hole is better screened. Satellites, multiplets and vibrations are left out.", "method": "Plane-wave PAW DFT in VASP 6.6.1, in r²SCAN, RPBE and PBEsol, all on that one structure, with a cutoff of 450 eV, real-space projectors, Gaussian smearing of 0.15 eV, a Γ-centred 3×3 mesh, and the Coulomb kernel cut off across the vacuum. The PAW files are Al_GW and F. Each energy is the difference of two self-consistent total energies, with and without the hole (ΔSCF). The hole is spherical and has no spin, and the rest of the core is frozen. The runs have no spin. The electron goes to the Fermi level. Our own classical correction, for a charge and its mirror image with the calculated dipole, takes out the repulsion of the hole's periodic images. Charges are Bader's, from critic2, and count the hole's own. They're only a rough guide to a shift, since a hole makes its atom's basin swell, and the border between two atoms of one element moves easily. So a species' gain of Bader electrons overstates what the hole draws from the slab, most of all where its atom is bonded to the surface. A bond here is a distance within about 0.4 Å of the sum of two covalent radii.", "scale": "The calculation gives only differences, so each functional is made to match one measured line of each element, which no shift depends on: F 1s at 694.31 eV in HF gas (as given by Beach, 1985); Al 2p3/2 at 72.7 eV from the Fermi level in aluminium (as given by Preobrajenski et al., 2021).", "known_errors": "Our lab check was on faces of metals, clean and with atoms or small molecules. r²SCAN missed 19 measured shifts of the substrate's own top atoms by 0.07 eV on average, or 20% of their mean size (RPBE by 0.06 eV and PBEsol by 0.06 eV), and by 0.1 at most, and had the right sign in 15 of the 15 of 0.2 eV or more. It missed 34 binding energies by 0.20 eV on average, or 0.05% (RPBE by 0.26 eV and PBEsol by 0.27 eV), and by 0.7 at most. In a change of those from one species or surface to another it missed by 0.29 eV, or 23% of the changes' mean size. That met our own marks. It had no case like this one, with such a species on this sort of substrate, so these values' errors may be larger. On the molecules by which we chose the PAW files, r²SCAN's shifts differed on average from those of all-electron PySCF, whose whole core relaxes, by 0.03 eV for F (3%; 8 molecules; 0.01 eV in the final-state part alone) and 0.15 eV for Al (6%; 6 molecules; 0.09 eV in the final-state part alone). In tests on Al, Cu or Ru, a line moved by 0.02 eV on average and 0.07 at most with the holes twice as far apart, at the same coverage (6 holes, in PBEsol); by 0.01 eV on average and 0.02 at most with a finer k-mesh (6 holes, in PBEsol); by 0.04 eV on average and 0.14 at most with a cutoff of 600 eV and exact projectors (6 holes, in r²SCAN). At the top of a tall species the holes' distance moved one by 0.11 eV. No thicker slab of a metal was tested. No shift of a surface species from a free molecule was checked against measurements, and such a one also has the error of the face's vacuum level. The lines are for this coverage, and include the field of the species in the other cells. In three PBEsol tests outside metals, a quarter of the coverage moved a line by 0.14 to 0.37 eV, or 14 to 27% of the species' change to the vacuum level. A line also depends on its structure: bonds 0.02 Å shorter moved one molecule's Hf 4f by 0.22 eV.", "substrate": {"about": "Its own lines are of a hole in a supercell of 64 atoms of the bulk crystal, at the slab's calculated lattice. The scales' crystals have lattices of their own, so even a pure metal's line can differ a little from the one that sets its scale.", "binding_energy_eV": {"Al 2p3/2": {"r²SCAN": 72.65, "RPBE": 72.64, "PBEsol": 72.64}}, "clean_face's_work_function_eV": {"r²SCAN": 4.07, "RPBE": 3.97, "PBEsol": 4.1}, "work_function_with_the_species_in_r²SCAN_eV": 4.52}, "lines": [{"line": "F 1s", "atom": "F1", "which_is": "F, bonded to Al of the surface", "atoms_like_it_with_itself": 1, "bond_lengths_ang": {"surface Al": [1.68]}, "height_over_the_clean_face's_outermost_heavy_atom_ang": 2.1, "binding_energy_eV": {"r²SCAN": 683.85, "RPBE": 683.83, "PBEsol": 683.94}, "shifts": [{"from": "free HF's F bonded to H", "eV": {"r²SCAN": -6.39, "RPBE": -6.52, "PBEsol": -6.27}, "initial-state_part_in_r²SCAN_eV": -1.85, "final-state_part_in_r²SCAN_eV": -4.54}], "in_r²SCAN": {"bader_charge_without_and_with_the_hole_e": [-0.89, -0.08], "species'_gain_of_bader_electrons_with_the_hole": 0.2, "correction_for_the_hole's_images_already_included_eV": -0.03}}, {"line": "Al 2p3/2", "atom": "Al2", "which_is": "surface Al bonded to 6 Al, and to F of the species", "atoms_like_it_with_itself": 1, "bond_lengths_ang": {"Al": [2.86, 2.87, 2.87, 2.87, 2.87, 2.87], "species F": [1.68]}, "height_over_the_clean_face's_outermost_heavy_atom_ang": 0.4, "binding_energy_eV": {"r²SCAN": 72.94, "RPBE": 72.96, "PBEsol": 72.94}, "shifts": [{"from": "the substrate's own line", "eV": {"r²SCAN": 0.29, "RPBE": 0.31, "PBEsol": 0.3}, "initial-state_part_in_r²SCAN_eV": 0.02, "final-state_part_in_r²SCAN_eV": 0.27}], "in_r²SCAN": {"bader_charge_without_and_with_the_hole_e": [1.02, -0.14], "correction_for_the_hole's_images_already_included_eV": 0.0}}], "agreement_of_the_functionals": {"shifts_whose_sign_they_agree_on": 2, "shifts_whose_sign_they_disagree_on": 0, "their_mean_span": "0.14 eV, or 4% of the shifts' mean size"}, "clean_face's_top_atoms'_binding_energies_in_r²SCAN_eV": ["Al bonded to 9 Al, 0.0 Å deep: 72.58", "Al bonded to 12 Al, 2.3 Å deep: 72.63"], "structure": {"about": "In Å, with z along the outward normal. The atoms with lines are numbered, and the rest of the species and the slab's nearest atoms follow.", "cell_ang": [[11.281, 0.0, 0.0], [-5.641, 9.77, 0.0], [0.0, 0.0, 20.0]], "atoms": ["F1 0.00 0.00 0.00", "Al2 0.00 0.00 -1.68", "Al 1.41 2.46 -2.12", "Al -1.42 -2.45 -2.12", "Al -2.84 -0.01 -2.10", "Al 1.42 -2.45 -2.10", "Al -1.41 2.46 -2.10", "Al 2.83 -0.01 -2.10", "Al -1.38 0.80 -4.38", "Al 0.01 -1.60 -4.38", "Al 1.39 0.79 -4.38"]}, "run_times": ["the ground state of a slab in VASP, in PBEsol and then RPBE and then r²SCAN (65 atoms): 366 s on 16 vCPUs (AMD EPYC).", "a core hole of a slab in VASP, in PBEsol and then RPBE and then r²SCAN, 2 runs (65 atoms): 284 to 539 s each on 16 vCPUs (AMD EPYC)."]}